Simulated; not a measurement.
{"formula": "ZrO2", "space_group": "Pbca", "property": "band gap under pressure", "method": {"name": "r²SCAN, from cells of slightly less and more volume with the shape and atoms relaxed, at 0 K", "program": "dft", "known_error": "In our tests of r²SCAN on nine mostly stiff crystals without moments, the gap's dE/d ln V was on average 1.0 eV from the measured one and its dE/dP 7 meV per GPa, though a soft crystal's error per GPa can be many times that."}, "notes": ["The remaining notes are on the crystal's structure and ground state.", "The gap in r²SCAN is typically 20 to 30% too narrow, by our tests."], "caution": "Some of these results are doubtful; see the notes after them.", "structure": {"cell": {"a": 5.099, "b": 10.092, "c": 5.27}, "sites": [["Zr", "8c", 0.247, 0.1155, 0.0342], ["O", "8c", 0.0022, 0.0222, 0.7388], ["O", "8c", 0.1277, 0.7104, 0.3742]], "relaxed_in": "r²SCAN", "starting_structure": "a calculated one from the Materials Project"}, "values": {"gap_slope_with_pressure_meV_per_GPa": null, "gap_slope_with_log_volume_eV": null, "least_direct_gap_slope_with_log_volume_eV": null, "hydrostatic_bulk_modulus_GPa": 224}, "measured": ["Measured: bulk modulus 290 GPa (OI).", "Measured: bulk modulus 220 GPa (high-pressure orthorhombic-I, powder, isothermal, zero-pressure value from 10-25 GPa data, derivative assumed 5, static compression)."], "ground_state": {"method": "r²SCAN", "program": "dft", "energy_above_hull_meV_per_atom": 13, "band_gap_eV": 4.28, "magnetic_order": "none"}, "notes_on_the_results": {"notes": ["With 2% less and more volume (steps of 0.02 in ln V), and the shape and atoms relaxed, the pressure changes by +4.62 and −4.35 GPa, which is a bulk modulus of 224 GPa. Each 1% of volume changes a by 0.38%, b by 0.35% and c by 0.27%.", "The r²SCAN gap changes by +76 meV when squeezed and by −91 meV when stretched. Those make no single slope. The squeezed side alone gives a dE/d ln V of −3.82 eV and the stretched side −4.53, and neither counts as a result.", "The least direct gap changes by +52 meV when squeezed and by −72 meV when stretched. Those make no single slope. The squeezed side alone gives a dE/d ln V of −2.59 eV and the stretched side −3.61, and neither counts as a result.", "The remaining notes are on the crystal's structure and ground state.", "The crystal lies 13 meV per atom above another structure of this formula, a measured one (COD 2300296) in space group P2_1/c."]}, "run_times": {"this_property": ["r²SCAN relaxation in a fixed cell, 6 runs (24 atoms, 144 k-points): from 15 s (3 steps) to 56 s (5 steps) on 16 vCPUs, summing to 3.6 min.", "r²SCAN single point with band energies, 2 runs (24 atoms, bands at 25 k-points): 9 s (48 k-points) and 9 s (36 k-points) on 4 vCPUs (AMD EPYC).", "r²SCAN single point with band energies (24 atoms, 48 k-points, bands at 25 k-points): 7 s on 16 vCPUs (Intel Xeon).", "Together these used 61 vCPU-minutes."]}}